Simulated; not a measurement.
{"property": "hyperfine couplings of a paramagnetic defect, as ESR and ENDOR would see them", "host": "wurtzite GaN", "formula": "GaN", "defect": "Ag on a site of Ga", "symbol": "Ag_Ga", "charge": -1, "spin_S": "1/2", "method": "Every coupling is calculated by DFT, and not measured, in the plane-wave PAW program VASP 6.6.1 (a patched build), with the tensors as in Szász, Hornos, Marsman and Gali (Phys. Rev. B 88, 075202). Each is under its method's name: the screened hybrid HSE06; DD-PBE0, an unscreened hybrid with a share of 1/ε∞ = 0.184 of exact exchange (with ε∞ from r²SCAN in our DFT code); the meta-GGA r²SCAN; or the GGA PBEsol. With less exact exchange a trapped carrier tends to spread further. The cell has 156 sites, on r²SCAN's lattice from our DFT code, with the Γ point alone, a cutoff of 405 eV and the PAW files Ag_sv_GW, Ga_d_GW and N. The starting structure and the spin came from an earlier search over sites, shapes and spins, in r²SCAN and HSE06 in our DFT code. HSE06 relaxed it at that spin, aiming at forces under 0.05 eV/Å. Each method was then made self-consistent at that one structure and spin, from HSE06's orbitals. To show the one k-point's error, which is probably smaller in the hybrids, PBEsol was also run on a 2×2×2 Monkhorst–Pack mesh. The contact term includes VASP's perturbative term for the core's polarisation at Ag and N, which VASP finds with a GGA's potential in every method. It leaves out the frozen core's polarisation at Ga. The calculation is scalar-relativistic, with no spin–orbit coupling, and so has no g shift and no orbital term. It has no vibrations either. Nuclear spins, moments and abundances are from EasySpin's table, after Stone (IAEA INDC(NDS)-0658 and 0650).", "lab_check": "For transition-metal guests' own nuclei, the method missed its check against 28 measured couplings: HSE06's median error in a coupling's size was 39%, with 8 within 30%. DD-PBE0's was 39%, r²SCAN's 51% and PBEsol's 48%. Even the 16 d³ and d⁵ ions of V to Fe, which have little orbital moment, were all too small in size in HSE06, by 30 to 57%. The 5 d⁷ and d⁸ ions of Co, Ni and Cu, whose orbital term is left out, were all too large, by 15 to 216%. For nuclei other than transition-metal guests' own, the method passed its check against 73 measured couplings of 45 centres: HSE06's median error in a coupling's size was 7%, with 65 within 30%. DD-PBE0's was 7%, r²SCAN's 10% and PBEsol's 19%. HSE06's median error in 16 measured quadrupole couplings' sizes was 8%, and 58 of 71 centres had the point group of their source's model. Signs weren't checked, and many of the measured values were read from abstracts or from others' tables. Another 8 measured centres have no finished calculation.", "known_error": "In tests in HSE06 on a few centres, the largest coupling of the atom with the most spin changed by up to 7% in a cell twice as large (5 centres, in SiC, AlN, Si₃N₄ and HfO₂), by up to 3% with a higher cutoff and finer grids (9 centres), and by under 1% when relaxed further (10). In the first two of those tests, weaker couplings changed by up to 11% and 6%. All of those were at the Γ point. For five more centres in smaller cells of InGaZnO₄, In₂O₃ and ZnO, three of them at a mean-value point, the higher cutoff and finer grids changed none by over 4%. In narrower gaps the spin reaches further, and the errors are larger: for Se⁺ in Si, in PBEsol, 512 sites on a mesh changed the nearest Si's coupling by about 20%, and a weaker one by over a factor of two. Each PAW file was tested on a few small radicals or free ions, against all-electron X2C in PySCF in the same functional, with the coupling's operator by our own code. Each isotope below has VASP's error in a for the worst test with s-like spin, and for the worst with pure p or d spin, whose a comes from polarisation alone, where there was such a test. Those errors are percentages of the all-electron HSE06 value, and a positive one lies on the side away from zero. With p or d spin, much of r²SCAN's and PBEsol's difference from HSE06 in a is this error in the core's treatment, so b and the atoms' spins compare the functionals more fairly. The field gradients weren't tested in that way. Quadrupole couplings of B, Zn, Ga, Ge and In may be somewhat off. Searching 47 defects again, with three times the random moves, found a state that was over 0.1 eV lower at 5 of their 154 stable charges (3%), all in oxides.", "definitions": "Couplings are for H = S·A·I, with the state's whole spin S, and include the sign of the isotope's magnetic moment. The isotropic part a is the contact term. The axial part b is half of the dipolar principal value of largest size, so an axial tensor has a + 2b along its axis and a − b across it. At g = 2, 28.0 MHz splits a line by 1 mT. Vzz is the electric field gradient's principal value of largest size, and η is |Vxx − Vyy|/|Vzz|. In the methods other than HSE06, b and Vzz are from the principal values whose axes lie nearest to HSE06's. An atom's spin is the net spin, in electrons, of all the space that is nearer to it than to any other atom, so a vacancy's is shared among its neighbours. The parts by angular momentum are those within its PAW sphere, which misses much of a diffuse orbital and can take in some of a neighbour's. Places are in Å from the defect's middle. They and the axes are in the Cartesian frame of the primitive cell below. A small v is a vacancy.", "notes": ["Spin lies in the d shell of Ag. Except in high-spin d⁵ and octahedral d³, the missing orbital term can change its couplings by up to a factor of three, or even their sign."], "structure_in_HSE06": {"in_words": "One Ag lies on a 4-fold site of Ga, with 4 N at 2.14 to 2.20 Å.", "atoms_as_element_x_y_z_spin": ["Ag 0.00 0.00 0.00 0.32", "N 0.00 0.00 2.14 0.40", "N 0.00 2.09 -0.70 0.06", "N 1.81 -1.05 -0.69 0.06", "N -1.81 -1.04 -0.70 0.06"]}, "spin_on_all_atoms_by_element": {"HSE06": {"Ag": 0.32, "Ga": 0.0, "N": 0.68}, "DD-PBE0": {"Ag": 0.32, "Ga": 0.01, "N": 0.68}, "r²SCAN": {"Ag": 0.3, "Ga": 0.0, "N": 0.7}, "PBEsol": {"Ag": 0.29, "Ga": 0.03, "N": 0.68}, "PBEsol on the mesh": {"Ag": 0.29, "Ga": 0.03, "N": 0.68}}, "isotopes": {"¹⁰⁷Ag": {"I": "1/2", "γ/2π_MHz/T": -1.731, "natural_abundance_percent": 51.839, "tests_on_radicals": {"with pure d spin": {"all_electron_a_in_HSE06_MHz": 108, "VASP's_error_percent": {"HSE06": 2}}, "with s-like spin": {"all_electron_a_in_HSE06_MHz": -1759, "VASP's_error_percent": {"HSE06": 1, "r²SCAN": 1, "PBEsol": 0}}, "VASP's_error_in_b_in_HSE06_percent": 1}}, "¹⁴N": {"I": "1", "γ/2π_MHz/T": 3.078, "Q_barn": 0.02044, "natural_abundance_percent": 99.632, "tests_on_radicals": {"with s-like spin": {"all_electron_a_in_HSE06_MHz": 127, "VASP's_error_percent": {"HSE06": 2, "r²SCAN": 13, "PBEsol": 5}}, "with pure p spin": {"all_electron_a_in_HSE06_MHz": 26.2, "VASP's_error_percent": {"HSE06": 6, "r²SCAN": 67, "PBEsol": 22}}, "VASP's_error_in_b_in_HSE06_percent": 3}}, "⁶⁹Ga": {"I": "3/2", "γ/2π_MHz/T": 10.248, "Q_barn": 0.171, "natural_abundance_percent": 60.108, "tests_on_radicals": {"with s-like spin": {"all_electron_a_in_HSE06_MHz": 1783, "VASP's_error_percent": {"HSE06": -1, "r²SCAN": -3, "PBEsol": 0}}, "with pure p spin": {"all_electron_a_in_HSE06_MHz": -310, "VASP's_error_percent": {"HSE06": 22, "r²SCAN": 31, "PBEsol": 5}}, "VASP's_error_in_b_in_HSE06_percent": -2}}}, "about_the_shells": "No symmetry was imposed on the runs. The approximate point group has those of the crystal's operations that keep the nearby atoms within 0.07 Å (0.2 Å in a flexible network, if its bonds match), and the main spins and their couplings within 15%, in HSE06 or on a mesh if one was run. Spins and tensors are averaged over it, since the supercell and its k-point often have less symmetry than the defect. Where they split like nuclei by more than that, the group found is too low. A shell is the nuclei of one element that lie about as far from the defect's middle and whose principal values match within about 5% of the largest, by symmetry or by chance. Its values are their mean, and its place, neighbours and axis are those of one of them. Only the defect's own atoms, those with the most spin and the most strongly coupled are given, and none that lies nearly as close to the defect's image in the next cell. The values are for one frozen structure, whose spin can be gathered on fewer atoms than ESR finds. A real centre that hops or tunnels between like distortions shows their average, and one on another of the host's sites may differ.", "approximate_point_group": "C3v", "shells": [{"nucleus": "¹⁰⁷Ag", "count": 1, "role": "the defect's own", "place_Å": "0.00 0.00 0.00", "from_the_nearest_atom_with_the_most_spin_Å": 2.14, "neighbours": "4 N at 2.14 to 2.20 Å", "spin_on_each_atom": {"HSE06": 0.323, "DD-PBE0": 0.318, "r²SCAN": 0.302, "PBEsol": 0.291, "PBEsol on the mesh": 0.293}, "spin_in_its_sphere_in_HSE06": {"s": -0.005, "p": 0.012, "d": 0.291, "f": 0.001}, "isotropic_a_MHz": {"HSE06": 86.5, "DD-PBE0": 76.9, "r²SCAN": 68.9, "PBEsol": 36.6, "PBEsol on the mesh": 37.7}, "core's_part_of_a_in_HSE06_MHz": 11.9, "axial_b_MHz": {"HSE06": -29.2, "DD-PBE0": -28.3, "r²SCAN": -26.0, "PBEsol": -24.7, "PBEsol on the mesh": -23.7}, "principal_values_in_HSE06_MHz": [116, 116, 28.2], "axis_of_b_in_HSE06": "0.00 0.00 1.00"}, {"nucleus": "¹⁴N", "count": 1, "role": "the one with the most spin in HSE06", "place_Å": "0.00 0.00 2.14", "neighbours": "3 Ga at 1.92 to 1.93 Å and 1 Ag at 2.14 Å", "spin_on_each_atom": {"HSE06": 0.403, "DD-PBE0": 0.388, "r²SCAN": 0.372, "PBEsol": 0.326, "PBEsol on the mesh": 0.322}, "spin_in_its_sphere_in_HSE06": {"s": 0.016, "p": 0.275}, "isotropic_a_MHz": {"HSE06": 32.0, "DD-PBE0": 29.3, "r²SCAN": 39.2, "PBEsol": 22.3, "PBEsol on the mesh": 21.7}, "core's_part_of_a_in_HSE06_MHz": -20.4, "axial_b_MHz": {"HSE06": 20.1, "DD-PBE0": 19.4, "r²SCAN": 18.6, "PBEsol": 15.8, "PBEsol on the mesh": 15.5}, "principal_values_in_HSE06_MHz": [72.2, 11.9, 11.9], "axis_of_b_in_HSE06": "0.00 0.00 1.00", "quadrupole_coupling_eQVzz/h_MHz": {"HSE06": 2.22, "DD-PBE0": 2.09, "r²SCAN": 1.84, "PBEsol": 1.57, "PBEsol on the mesh": 1.52}, "η_in_HSE06": 0.0}, {"nucleus": "⁶⁹Ga", "count": 3, "place_Å": "1.62 -0.94 2.60", "from_the_nearest_atom_with_the_most_spin_Å": 1.92, "neighbours": "4 N at 1.92 to 1.96 Å", "spin_on_each_atom": {"HSE06": -0.002, "DD-PBE0": -0.001, "r²SCAN": -0.002, "PBEsol": 0.001, "PBEsol on the mesh": 0.001}, "spin_in_its_sphere_in_HSE06": {"s": -0.003, "p": -0.005, "d": 0.005}, "isotropic_a_MHz": {"HSE06": -55.5, "DD-PBE0": -51.6, "r²SCAN": -57.4, "PBEsol": -41.3, "PBEsol on the mesh": -40.6}, "axial_b_MHz": {"HSE06": 0.77, "DD-PBE0": 0.75, "r²SCAN": 0.86, "PBEsol": 0.92, "PBEsol on the mesh": 0.84}, "principal_values_in_HSE06_MHz": [-56.7, -55.8, -53.9], "axis_of_b_in_HSE06": "-0.50 0.29 0.81", "quadrupole_coupling_eQVzz/h_MHz": {"HSE06": 9.01, "DD-PBE0": 8.96, "r²SCAN": 8.98, "PBEsol": 8.78, "PBEsol on the mesh": 8.76}, "η_in_HSE06": 0.49}, {"nucleus": "⁶⁹Ga", "count": 1, "place_Å": "0.00 0.00 -5.16", "from_the_nearest_atom_with_the_most_spin_Å": 7.3, "neighbours": "4 N at 1.95 to 1.96 Å", "spin_on_each_atom": {"HSE06": 0.002, "DD-PBE0": 0.002, "r²SCAN": 0.002, "PBEsol": 0.002, "PBEsol on the mesh": 0.002}, "spin_in_its_sphere_in_HSE06": {"s": 0.001, "p": 0.001}, "isotropic_a_MHz": {"PBEsol": 14.7, "PBEsol on the mesh": 9.29}, "axial_b_MHz": {"HSE06": 0.87, "DD-PBE0": 0.9, "r²SCAN": 0.97, "PBEsol": 0.95, "PBEsol on the mesh": 1.02}, "principal_values_in_HSE06_MHz": [11.2, 8.56, 8.56], "axis_of_b_in_HSE06": "0.00 0.00 1.00", "quadrupole_coupling_eQVzz/h_MHz": {"HSE06": -0.51, "DD-PBE0": -0.51, "r²SCAN": -0.38, "PBEsol": -0.63, "PBEsol on the mesh": -0.4}}, {"nucleus": "¹⁴N", "count": 3, "place_Å": "1.81 -1.05 -0.69", "from_the_nearest_atom_with_the_most_spin_Å": 3.53, "neighbours": "3 Ga at 1.88 to 1.90 Å and 1 Ag at 2.20 Å", "spin_on_each_atom": {"HSE06": 0.061, "DD-PBE0": 0.063, "r²SCAN": 0.068, "PBEsol": 0.069, "PBEsol on the mesh": 0.071}, "spin_in_its_sphere_in_HSE06": {"s": 0.002, "p": 0.043}, "isotropic_a_MHz": {"HSE06": 3.79, "DD-PBE0": 3.34, "r²SCAN": 5.11, "PBEsol": 2.42, "PBEsol on the mesh": 2.64}, "core's_part_of_a_in_HSE06_MHz": -3.17, "axial_b_MHz": {"HSE06": 3.31, "DD-PBE0": 3.37, "r²SCAN": 3.56, "PBEsol": 3.36, "PBEsol on the mesh": 3.29}, "principal_values_in_HSE06_MHz": [10.4, 0.51, 0.43], "axis_of_b_in_HSE06": "-0.56 0.32 0.77", "quadrupole_coupling_eQVzz/h_MHz": {"HSE06": -1.06, "DD-PBE0": -1.05, "r²SCAN": -1.08, "PBEsol": -0.97, "PBEsol on the mesh": -0.91}, "η_in_HSE06": 0.51}, {"nucleus": "⁶⁹Ga", "count": 6, "place_Å": "3.21 -0.01 0.00", "from_the_nearest_atom_with_the_most_spin_Å": 3.87, "neighbours": "4 N at 1.88 to 1.96 Å", "spin_on_each_atom": {"HSE06": -0.001, "DD-PBE0": -0.001, "r²SCAN": -0.001, "PBEsol": -0.001, "PBEsol on the mesh": 0.0}, "spin_in_its_sphere_in_HSE06": {"p": -0.001}, "isotropic_a_MHz": {"HSE06": -7.02, "DD-PBE0": -6.91, "r²SCAN": -8.89, "PBEsol": -7.71, "PBEsol on the mesh": -7.95}, "axial_b_MHz": {"HSE06": 0.32, "DD-PBE0": 0.32, "r²SCAN": 0.33, "PBEsol": 0.31, "PBEsol on the mesh": 0.38}, "principal_values_in_HSE06_MHz": [-7.51, -7.17, -6.37], "axis_of_b_in_HSE06": "0.86 0.17 -0.48", "quadrupole_coupling_eQVzz/h_MHz": {"HSE06": -18.3, "DD-PBE0": -18.1, "r²SCAN": -17.7, "PBEsol": -17.4, "PBEsol on the mesh": -17.3}, "η_in_HSE06": 0.23}, {"nucleus": "¹⁴N", "count": 1, "place_Å": "0.00 0.00 -3.21", "from_the_nearest_atom_with_the_most_spin_Å": 5.35, "neighbours": "4 Ga at 1.96 Å", "spin_on_each_atom": {"HSE06": 0.01, "DD-PBE0": 0.01, "r²SCAN": 0.01, "PBEsol": 0.011, "PBEsol on the mesh": 0.012}, "spin_in_its_sphere_in_HSE06": {"s": 0.002, "p": 0.005}, "isotropic_a_MHz": {"HSE06": 4.89, "DD-PBE0": 5.17, "r²SCAN": 5.81, "PBEsol": 6.31, "PBEsol on the mesh": 5.46}, "core's_part_of_a_in_HSE06_MHz": -0.25, "axial_b_MHz": {"HSE06": 0.44, "DD-PBE0": 0.44, "r²SCAN": 0.45, "PBEsol": 0.4, "PBEsol on the mesh": 0.45}, "principal_values_in_HSE06_MHz": [5.76, 4.45, 4.45], "axis_of_b_in_HSE06": "0.00 0.00 1.00", "quadrupole_coupling_eQVzz/h_MHz": {"HSE06": 0.11, "DD-PBE0": 0.1, "r²SCAN": 0.1, "PBEsol": 0.08, "PBEsol on the mesh": 0.08}, "η_in_HSE06": 0.0}, {"nucleus": "¹⁴N", "count": 3, "place_Å": "1.60 -0.92 4.56", "from_the_nearest_atom_with_the_most_spin_Å": 3.04, "neighbours": "4 Ga at 1.94 to 1.96 Å", "spin_on_each_atom": {"HSE06": 0.019, "DD-PBE0": 0.02, "r²SCAN": 0.022, "PBEsol": 0.023, "PBEsol on the mesh": 0.022}, "spin_in_its_sphere_in_HSE06": {"s": 0.001, "p": 0.014}, "isotropic_a_MHz": {"HSE06": 2.99, "DD-PBE0": 2.94, "r²SCAN": 3.6, "PBEsol": 2.99, "PBEsol on the mesh": 3.02}, "core's_part_of_a_in_HSE06_MHz": -1.04, "axial_b_MHz": {"HSE06": 1.12, "DD-PBE0": 1.15, "r²SCAN": 1.26, "PBEsol": 1.23, "PBEsol on the mesh": 1.18}, "principal_values_in_HSE06_MHz": [5.24, 1.88, 1.86], "axis_of_b_in_HSE06": "0.41 -0.24 0.88", "quadrupole_coupling_eQVzz/h_MHz": {"HSE06": 0.08, "DD-PBE0": 0.08, "r²SCAN": 0.09, "PBEsol": 0.09, "PBEsol on the mesh": 0.08}}], "agreement_between_methods": {"about": "Each is against HSE06. The overlap is 1 − Σ|s − s′|/Σ(|s| + |s′|) over all atoms, and is 1 where their spins are the same. The counts and the mean are over the shells above that have a principal value of 5 MHz or more in HSE06, and the mean is of the changes' sizes, in the principal value whose axis lies nearest to that of HSE06's largest.", "DD-PBE0": {"overlap_of_the_atoms'_spins": 0.98, "shells_with_the_same_sign_of_a": "8 of 8", "same_strongest_shell": true, "mean_change_in_the_largest_principal_value_percent": 5}, "r²SCAN": {"overlap_of_the_atoms'_spins": 0.95, "shells_with_the_same_sign_of_a": "8 of 8", "same_strongest_shell": true, "mean_change_in_the_largest_principal_value_percent": 17}, "PBEsol": {"overlap_of_the_atoms'_spins": 0.9, "shells_with_the_same_sign_of_a": "8 of 8", "same_strongest_shell": true, "mean_change_in_the_largest_principal_value_percent": 24}}, "host_crystal": {"space_group": "P6_3mc", "primitive_cell_Å": ["3.1839 0.0000 0.0000", "-1.5920 2.7574 0.0000", "0.0000 0.0000 5.1846"], "supercell_matrix": [[3, -1, 1], [-2, -3, 2], [1, -2, -2]], "nearest_image_Å": 12.6}, "run_times": ["a rough start in PBEsol or PBEsol+U, an HSE06 relaxation, and the couplings in HSE06 and then in the three other methods, and in PBEsol on a mesh, in VASP (156 atoms): 6,835 s on 32 vCPUs (AMD EPYC)."]}